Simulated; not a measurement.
{"formula": "Tl3Np3ZrS8", "space_group": "R-3m", "property": "magnetic ground state among collinear orders", "method": {"name": "r²SCAN+rVV10", "program": "dft", "known_error": "On compounds of Ce, Yb and the actinides in our tests, it told rightly whether a magnet has a net moment or is an antiferromagnet in 29 of 41, and gave moments to 30 of 43 that have no magnetic order."}, "notes": ["The moments are spins alone, and a site's is that within a sphere whose radius is about 0.4 of its atom's shortest bond.", "A label such as S1 counts that element's sites, in the structure's order.", "The values with spin–orbit coupling rest on a further run, with no atom moved and the spins started along c. All the others leave it out. A small change in an actinide's spin doesn't show that the coupling matters little.", "A partly filled 5f shell has several states in r²SCAN, and a calculation can end in one that is up to 0.1 eV per atom above the lowest, with another gap and another ranking of the magnetic orders.", "The moments on neptunium are the spins alone, without the orbital moment, which opposes the spin and is usually as large or larger. The real moments on neptunium, and their order, may be quite different, or they may vanish.", "r²SCAN puts the filled 5f levels of neptunium too high and the empty ones too low, so the real gap may be much wider than r²SCAN's.", "With spin–orbit coupling a gap in r²SCAN+rVV10 is usually too narrow, so it needn't be nearer the real one than the gap without."], "caution": "Some of these results are doubtful; see the notes after them.", "values": {"magnetic_order": "ferromagnetic", "kind_of_order_is_decided_in_this_method": false, "net_moment_μB_per_formula_unit": 12.0, "magnetisation_T": 0.34, "site_moments_μB": {"Np": 3.58, "Zr": 0.08, "S1": -0.05}, "with_spin_orbit": {"sizes_of_spin_moments_μB": {"Np": 3.43}, "net_spin_moment_μB_per_formula_unit": 11.62}, "without_it_on_the_same_k_points": {"sizes_of_spin_moments_μB": {"Np": 3.59}, "net_spin_moment_μB_per_formula_unit": 12.0}, "list_of_orders": null}, "structure": {"cell": {"a": 8.034, "c": 22.322}, "sites": [["Tl", "9d", 0.5, 0, 0.5], ["Np", "9e", 0.5, 0, 0], ["Zr", "3a", 0, 0, 0], ["S", "6c", 0, 0, 0.2655], ["S", "18h", 0.1556, 0.8444, 0.0649]], "relaxed_in": "r²SCAN+rVV10", "starting_structure": "a calculated one from the Alexandria database"}, "ground_state": {"method": "r²SCAN+rVV10", "program": "dft", "energy_above_hull_meV_per_atom": 45}, "notes_on_the_results": {"notes": ["The magnetic order is undecided, since the lowest states are too close to rank with confidence. One of them has opposed spins and no net moment, and the values are for another.", "No state is clearly lower than this one, of those found from six collinear starts. With the full k-points, and relaxed only where that promised a gain, the best other state lies 0.1 meV per Np lower. That is so slight that parallel spins are shown by convention. The gap depends on the order: in r²SCAN+rVV10 and on the same k-points, another state, with opposed spins and no net moment, has a gap that is 0.07 eV wider.", "A run with spin–orbit coupling can settle in several states, so it was started both afresh and from the saved density of a run without the coupling. The start from the density gives the values with the coupling, since it ended 145 meV per Np atom below the fresh start, which had no gap, or one under 0.05 eV. These starts can't rule out a still lower state. Each run that read the density was on the DFT code, and its time includes a repeat of the run that saved it."]}}